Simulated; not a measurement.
{"formula": "Y3Pt4Ga2", "space_group": "C2/m", "property": "relaxed structure and formation energy", "method": {"name": "r²SCAN", "program": "our DFT code", "known_error": "On alloys and other crystals with few anions or none in our tests, it missed measured formation enthalpies by 0.05 eV per atom and volumes by 1.5% on average. Its competing phases and elements may have used any of our builds. Put on one zero, their energies agreed within 0.13 meV per atom in nine of ten, but about one magnetic run in fifty ended in another state."}, "notes": ["A learned potential took the relaxation's first steps, and DFT finished it. No distortion of lower symmetry was looked for, except any that an order of spins or orbitals brings, so the crystal may be unstable against one.", "The values with spin–orbit coupling rest on a further run, with no atom moved. All the others leave it out. In our tests on six compounds, our DFT code and VASP differed by 0.01 eV per atom on average in the coupling's effect on the formation energy.", "The hull is built from a list of measured and predicted phases of these elements, in the same method. Most of those were relaxed by a learned potential and then loosely by DFT, which in a few left the potential's cell as it was.", "In our tests the cohesive energies of 22 transition metals missed by 0.4 eV per atom on average, and a compound carries its elements' errors in proportion.", "The states at the Fermi level are averaged over about 0.1 eV.", "A label such as Y1 counts that element's sites, in the structure's order.", "The formation energy is relative to hcp Y (ferromagnetic in r²SCAN, unlike the real metal; the moments lower that metal by about 40 meV per Y atom), fcc Pt and α-Ga."], "structure": {"cell": {"a": 10.015, "b": 4.246, "c": 8.666, "beta": 97.33}, "sites": [["Y", "2a", 0, 0, 0], ["Y", "4i", 0.3804, 0, 0.6161], ["Pt", "4i", 0.0901, 0, 0.632], ["Pt", "4i", 0.2883, 0, 0.9097], ["Ga", "4i", 0.319, 0, 0.213]], "relaxed_in": "r²SCAN", "before_relaxation": {"source": "a calculated one from the Alexandria database", "space_group": "C2/m", "cell": {"a": 10.023, "b": 4.282, "c": 8.752, "beta": 96.87}, "sites": [["Y", "2a", 0, 0, 0], ["Y", "4i", 0.3789, 0, 0.6155], ["Pt", "4i", 0.0886, 0, 0.6315], ["Pt", "4i", 0.289, 0, 0.909], ["Ga", "4i", 0.3217, 0, 0.2119]]}}, "values": {"formation_energy_eV_per_atom": -1.139, "energy_above_hull_meV_per_atom": 77, "cohesive_energy_eV_per_atom": 5.67, "band_gap_eV": 0.0, "states_at_fermi_level_per_eV_per_atom": 0.49, "unenhanced_sommerfeld_coefficient_mJ_per_K2_per_mol_of_atoms": 1.15, "density_g_per_cm3": 10.78, "volume_Å3_per_atom": 20.31, "magnetic_order": "none", "formation_energy_with_spin_orbit_eV_per_atom": -1.12, "band_gap_with_spin_orbit_eV": 0.0, "states_at_fermi_level_with_spin_orbit_per_eV_per_atom": 0.49, "dimensions_of_bonding": 3, "is_polar": false, "nearest_neighbours_Å": {"Pt–Ga": 2.55, "Y–Pt": 2.81}, "neighbours": {"Y1": "8 Pt (4 at 3.03, 2 at 3.09 and 2 at 3.42 Å) and 6 Ga (4 at 3.47 and 2 at 3.48 Å)", "Y2": "6 Pt at 2.81 to 3.06 Å, 4 Ga (1 at 3.18, 2 at 3.38 and 1 at 3.47 Å) and 1 Y at 3.32 Å", "Pt1": "2 Ga at 2.61 Å, 2 Pt at 2.73 and 2.92 Å and 6 Y at 2.93 to 3.42 Å", "Pt2": "3 Ga (2 at 2.55 and 1 at 2.61 Å), 3 Pt (2 at 2.80 and 1 at 2.92 Å) and 4 Y (1 at 2.81, 2 at 3.03 and 1 at 3.09 Å)", "Ga": "5 Pt (2 at 2.55 and 3 at 2.61 Å) and 7 Y at 3.18 to 3.48 Å [distorted icosahedron]"}, "lowest_mixture_of_other_formulas": [{"formula": "YPtGa", "space_group": "Pnma", "share_of_atoms": 0.476, "formation_energy_eV_per_atom": -1.203, "structure_is_from": "the Materials Project"}, {"formula": "Y6Pt13Ga4", "space_group": "Im-3m", "share_of_atoms": 0.365, "formation_energy_eV_per_atom": -1.173}, {"formula": "YPt", "space_group": "Pnma", "share_of_atoms": 0.159, "formation_energy_eV_per_atom": -1.351, "structure_is_from": "the Materials Project"}], "energy_above_that_mixture_meV_per_atom": 77}, "notes_on_the_results": {"notes": ["Another structure of this formula, one from Alexandria in space group C2/m too but with its atoms arranged differently, lies 50 meV per atom below the crystal. That structure has a formation energy of −1.189 eV per atom and 19.9 Å³ per atom, and is listed with 9 atoms in its primitive cell. On its own mesh of k-points, that structure's gap is zero in r²SCAN.", "No lower state came from starting with parallel or opposed spins."]}, "run_times": {"relaxation_and_ground_state": ["The learned potential PET-MAD, first guess at the structure, which DFT may not use (9 atoms): 14 s on 4 vCPUs (Intel Xeon).", "Our DFT code, r²SCAN single point, 3 runs (9 atoms): from 9 s (192 k-points, light settings) to 18 s (60 k-points, spin-polarised) on 4 vCPUs, summing to 40 s.", "Our DFT code, r²SCAN single point, 9 runs: from 4 s to 11 s (both of those: 9 atoms, 200 k-points, spin-polarised, light settings) on 16 vCPUs, summing to 69 s.", "Our DFT code, r²SCAN relaxation, 2 runs (9 atoms): 9 s (480 k-points, 4 steps) and 14 s (225 k-points, 6 steps) on 16 vCPUs (AMD EPYC).", "Our DFT code, r²SCAN single point with band energies (9 atoms, 288 k-points, bands at 347 k-points): 10 s on 16 vCPUs (AMD EPYC).", "Our DFT code, r²SCAN single point with density of states (9 atoms, 98 k-points, 784-point k-mesh for the density of states): 12 s on 16 vCPUs (Intel Xeon).", "Our DFT code, r²SCAN+SOC single point with density of states (9 atoms, 98 k-points, 784-point k-mesh for the density of states): 23 s on 16 vCPUs (AMD EPYC).", "Together these used 40 vCPU-minutes."]}}